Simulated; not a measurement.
{"formula": "Pb5S2I6", "space_group": "C2/m", "property": "formation and cohesive energy", "units": {"formation energy": "eV per atom", "cohesive energy": "eV per atom"}, "notes": ["The measured volume is a single paper's, mostly at room temperature, and other papers' can differ from it by 1 or 2%.", "These energies are for 0 K, without zero-point motion, and without spin–orbit coupling unless their method names it.", "The starting structure is a measured one from the Crystallography Open Database, with 13 atoms in the primitive cell.", "A method without structure_from relaxed the crystal itself. Its time sums all of its runs on this crystal, with any search of magnetic orders. A method with structure_from starts from that ground state, whose runs its time leaves out, and so does one with relaxed_again_from, which then relaxes the crystal by its own method. Runs on elements and free atoms, which many crystals share, are mostly left out too. Machines differ, so like runs' times can differ severalfold. K-points are counted before symmetry."], "caution": "Some of these results are doubtful; see the notes after them.", "calculated": {"the local density approximation": [{"method": "LDA", "program": "our DFT code", "notes": ["Its PAW files were made for PBE, and in tests two programs' LDA formation energies typically differed by 0.01 eV per atom, and by 0.02 in oxides."], "values": {"formation energy": -0.57}, "volume_above_measured_percent": -5.6, "vCPU_hours": 0.16, "longest_run": "Our DFT code, LDA single point with band energies (13 atoms, 24 k-points, bands at 49 k-points): 30 s on 4 vCPUs (Intel Xeon)"}], "GGAs": [{"method": "BLYP", "program": "our DFT code", "caution": "Some of these results are doubtful; see the notes after them.", "values": {"formation energy": -0.669}, "volume_above_measured_percent": 31.2, "vCPU_hours": 0.28, "longest_run": "Our DFT code, BLYP relaxation (13 atoms, 25 k-points, 10 steps): 45 s on 4 vCPUs (Intel Xeon)"}, {"method": "PBE", "program": "VASP 6.6.1", "values": {"formation energy": -0.606}, "volume_above_measured_percent": 10.8}, {"method": "PBE", "program": "our DFT code", "values": {"formation energy": -0.611}, "volume_above_measured_percent": 10.7, "vCPU_hours": 0.17, "longest_run": "Our DFT code, PBE relaxation (13 atoms, 25 k-points, 9 steps): 40 s on 4 vCPUs (Intel Xeon)"}, {"method": "PBEsol", "program": "our DFT code", "values": {"formation energy": -0.58}, "volume_above_measured_percent": -0.8, "vCPU_hours": 0.15, "longest_run": "Our DFT code, PBEsol single point (13 atoms, 25 k-points, spin-polarised): 28 s on 4 vCPUs (Intel Xeon)"}, {"method": "PBEsol", "program": "VASP 6.6.1", "values": {"formation energy": -0.575}, "volume_above_measured_percent": -0.6}, {"method": "revPBE", "program": "our DFT code", "caution": "Some of these results are doubtful; see the notes after them.", "values": {"formation energy": -0.605}, "volume_above_measured_percent": 26.8, "vCPU_hours": 0.19, "longest_run": "Our DFT code, revPBE relaxation (13 atoms, 25 k-points, 9 steps): 41 s on 4 vCPUs (Intel Xeon)"}, {"method": "RPBE", "program": "our DFT code", "caution": "Some of these results are doubtful; see the notes after them.", "values": {"formation energy": -0.618}, "volume_above_measured_percent": 34.9, "vCPU_hours": 0.23, "longest_run": "Our DFT code, RPBE relaxation (13 atoms, 25 k-points, 12 steps): 60 s on 4 vCPUs (Intel Xeon)"}], "GGAs with dispersion forces": [{"method": "BEEF-vdW", "program": "VASP 6.6.1", "values": {"formation energy": -0.647}, "volume_above_measured_percent": 13.4}, {"method": "optB86b-vdW", "program": "VASP 6.6.1", "values": {"formation energy": -0.614}, "volume_above_measured_percent": 1.4}, {"method": "optB88-vdW", "program": "VASP 6.6.1", "values": {"formation energy": -0.643}, "volume_above_measured_percent": 3.8}, {"method": "PBE+D3", "program": "our DFT code", "values": {"formation energy": -0.609}, "volume_above_measured_percent": 0.2, "vCPU_hours": 0.15, "longest_run": "Our DFT code, PBE+D3 relaxation (13 atoms, 25 k-points, 8 steps): 32 s on 4 vCPUs (Intel Xeon)"}, {"method": "rev-vdW-DF2", "program": "VASP 6.6.1", "values": {"formation energy": -0.616}, "volume_above_measured_percent": 2.1}, {"method": "revPBE+D3", "program": "our DFT code", "values": {"formation energy": -0.621}, "volume_above_measured_percent": -1.4, "vCPU_hours": 0.13, "longest_run": "Our DFT code, revPBE+D3 relaxation (13 atoms, 25 k-points, 7 steps): 27 s on 4 vCPUs (Intel Xeon)"}, {"method": "rVV10", "program": "VASP 6.6.1", "values": {"formation energy": -0.621}, "volume_above_measured_percent": 4.9}, {"method": "vdW-DF-cx", "program": "VASP 6.6.1", "values": {"formation energy": -0.595}, "volume_above_measured_percent": -0.9}, {"method": "vdW-DF2", "program": "VASP 6.6.1", "values": {"formation energy": -0.701}, "volume_above_measured_percent": 16.7}, {"method": "vdW-DF3-opt2", "program": "VASP 6.6.1", "values": {"formation energy": -0.611}, "volume_above_measured_percent": 0.9}], "meta-GGAs": [{"method": "LAK", "program": "VASP 6.6.1", "values": {"formation energy": -0.77}, "volume_above_measured_percent": 12.9}, {"method": "MS2", "program": "VASP 6.6.1", "values": {"formation energy": -0.564}, "volume_above_measured_percent": 3.3}, {"method": "OFR2", "program": "VASP 6.6.1", "notes": ["In our tests this functional took one or more elements, which it isn't run on, to energies that seem too low by over 0.1 eV per atom. A compound could do the same."], "values": {"formation energy": -0.661}, "volume_above_measured_percent": 0.4}, {"method": "revTPSS", "program": "VASP 6.6.1", "notes": ["In our tests this functional took one or more elements, which it isn't run on, to energies that seem too low by over 0.1 eV per atom. A compound could do the same."], "values": {"formation energy": -0.603}, "volume_above_measured_percent": 3.8}, {"method": "r²SCAN", "program": "our DFT code", "values": {"formation energy": -0.734, "cohesive energy": 2.85}, "volume_above_measured_percent": 6.2, "vCPU_hours": 0.36, "longest_run": "Our DFT code, r²SCAN single point with band energies (13 atoms, 25 k-points, bands at 63 k-points): 48 s on 16 vCPUs (Intel Xeon)"}, {"method": "r²SCAN", "program": "VASP 6.6.1", "values": {"formation energy": -0.732, "cohesive energy": 2.84}, "volume_above_measured_percent": 6.3}, {"method": "r²SCAN", "program": "ABINIT 10.8.3", "values": {"formation energy": -0.74}, "volume_above_measured_percent": 6.3}, {"method": "r²SCAN+D3", "program": "our DFT code", "values": {"formation energy": -0.726}, "volume_above_measured_percent": 2.3, "vCPU_hours": 0.18, "longest_run": "Our DFT code, r²SCAN+D3 single point (13 atoms, 25 k-points, spin-polarised): 33 s on 4 vCPUs (Intel Xeon)"}, {"method": "r²SCAN+D4", "program": "our DFT code", "values": {"formation energy": -0.733}, "volume_above_measured_percent": 3.7, "vCPU_hours": 0.21, "longest_run": "Our DFT code, r²SCAN+D4 single point (13 atoms, 25 k-points, spin-polarised): 34 s on 4 vCPUs (Intel Xeon)"}, {"method": "r²SCAN+rVV10", "program": "our DFT code", "values": {"formation energy": -0.719, "cohesive energy": 3.06}, "volume_above_measured_percent": 1.4, "vCPU_hours": 0.27, "longest_run": "Our DFT code, r²SCAN+rVV10 single point (13 atoms, 25 k-points, spin-polarised): 35 s on 4 vCPUs (Intel Xeon)"}, {"method": "r²SCAN-L", "program": "VASP 6.6.1", "notes": ["In our tests this functional took one or more elements, which it isn't run on, to energies that seem too low by over 0.1 eV per atom. A compound could do the same."], "values": {"formation energy": -0.732}, "volume_above_measured_percent": 6.5}, {"method": "SCAN", "program": "VASP 6.6.1", "values": {"formation energy": -0.624}, "volume_above_measured_percent": 4.5}, {"method": "r²SCAN+rVV10, corrected for spin–orbit coupling", "program": "our DFT code", "structure_from": "r²SCAN+rVV10", "spin_orbit_shift_from": {"formation energy": "r²SCAN+rVV10+SOC in our DFT code"}, "values": {"formation energy": -0.625}, "vCPU_hours": 0.23, "longest_run": "Our DFT code, r²SCAN+rVV10+SOC single point with band energies (13 atoms, 15 k-points, with a search for the band edges over many further k-points): 35 s on 16 vCPUs (Intel Xeon)"}, {"method": "r²SCAN, corrected for spin–orbit coupling", "program": "our DFT code", "structure_from": "r²SCAN", "spin_orbit_shift_from": {"formation energy": "r²SCAN+SOC in our DFT code"}, "values": {"formation energy": -0.638}, "vCPU_hours": 0.2, "longest_run": "Our DFT code, r²SCAN+SOC single point with band energies (13 atoms, 15 k-points, with a search for the band edges over many further k-points): 34 s on 16 vCPUs (Intel Xeon)"}], "hybrid functionals": [{"method": "B3LYP", "program": "our DFT code", "caution": "Some of these results are doubtful; see the notes after them.", "values": {"formation energy": -0.741}, "volume_above_measured_percent": 22.6, "vCPU_hours": 1.0, "longest_run": "Our DFT code, B3LYP relaxation (13 atoms, 15 k-points, 9 steps): 78 s on 16 vCPUs (AMD EPYC)"}, {"method": "HSE06", "program": "our DFT code", "values": {"formation energy": -0.676}, "volume_above_measured_percent": 8.1, "vCPU_hours": 1.3, "longest_run": "Our DFT code, HSE06 relaxation (13 atoms, 15 k-points, 7 steps): 2.5 min on 16 vCPUs (Intel Xeon)"}, {"method": "HSE06", "program": "VASP 6.6.1", "values": {"formation energy": -0.682}, "volume_above_measured_percent": 7.2}, {"method": "HSE06+D3", "program": "our DFT code", "values": {"formation energy": -0.66}, "volume_above_measured_percent": -3.6, "vCPU_hours": 0.97, "longest_run": "Our DFT code, HSE06 single point with band energies (13 atoms, 24 k-points, bands at 4 k-points): 71 s on 16 vCPUs (Intel Xeon)"}, {"method": "HSEsol", "program": "our DFT code", "values": {"formation energy": -0.657}, "volume_above_measured_percent": 0.0, "vCPU_hours": 4.5, "longest_run": "Our DFT code, HSEsol relaxation (13 atoms, 15 k-points, 8 steps): 9.7 min on 16 vCPUs (Intel Xeon)"}, {"method": "PBE0", "program": "our DFT code", "values": {"formation energy": -0.695}, "volume_above_measured_percent": 7.7, "vCPU_hours": 0.74, "longest_run": "Our DFT code, PBE0 relaxation (13 atoms, 15 k-points, 7 steps): 74 s on 16 vCPUs (AMD EPYC)"}, {"method": "r²SCAN0", "program": "our DFT code", "values": {"formation energy": -0.774}, "volume_above_measured_percent": 5.4, "vCPU_hours": 1.5, "longest_run": "Our DFT code, r²SCAN0 relaxation (13 atoms, 15 k-points, 6 steps): 3.8 min on 16 vCPUs (Intel Xeon)"}, {"method": "r²SCANh", "program": "our DFT code", "values": {"formation energy": -0.752}, "volume_above_measured_percent": 5.9, "vCPU_hours": 1.5, "longest_run": "Our DFT code, r²SCANh relaxation (13 atoms, 15 k-points, 6 steps): 3.4 min on 16 vCPUs (Intel Xeon)"}, {"method": "HSE06, corrected for spin–orbit coupling", "program": "our DFT code", "structure_from": "HSE06", "spin_orbit_shift_from": {"formation energy": "r²SCAN+SOC in our DFT code"}, "values": {"formation energy": -0.581}, "vCPU_hours": 1.2, "longest_run": "Our DFT code, HSE06+SOC single point with band energies (13 atoms, 15 k-points, bands at 3 k-points): 2.0 min on 32 vCPUs (AMD EPYC)"}]}, "without_a_value": [{"methods": ["AM05 in VASP"], "why": "It ran, and gave no value of this that we count. Its report says: Elemental S couldn't be calculated in AM05, so there is no formation energy."}], "notes_on_the_results": {"notes_on_several_methods": [{"methods": ["BLYP", "revPBE", "RPBE", "B3LYP"], "note": "Its relaxation moved far from the starting structure, so its bonding may differ from the real crystal's."}]}}